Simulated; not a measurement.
{"formula": "KCuSe", "space_group": "Cmcm", "property": "spin–orbit splittings at the band edges", "method": {"name": "r²SCAN with spin–orbit coupling", "program": "dft", "known_error": "In our tests on 11 semiconductors with no atom heavier than tellurium, r²SCAN's split-off energies were typically 5% under the measured ones (in Carrier and Wei, arXiv:cond-mat/0403409), while its gaps are usually too narrow, and its spin splittings have had only one test against measurement (Sakano et al., arXiv:1205.3005)."}, "notes": ["The bands, and so the gap, were made self-consistent with spin–orbit coupling, with no atom moved.", "The crystal has an inversion, which with time reversal keeps every level twofold, so no band's spins are split.", "Coordinates of k are in the reciprocal axes of the conventional cell.", "The remaining notes are on the crystal's structure and ground state.", "r²SCAN+rVV10 puts Cu's and Ag's filled d levels too high, so such a compound's gap is typically 0.6 to 1.1 eV too narrow, and can close."], "structure": {"cell": {"a": 4.802, "b": 14.674, "c": 4.915}, "sites": [["K", "4c", 0, 0.3531, 0.25], ["Cu", "4a", 0, 0, 0], ["Se", "4c", 0, 0.1299, 0.25]], "relaxed_in": "r²SCAN+rVV10", "starting_structure": "a calculated one from the Alexandria database"}, "values": {"r²SCAN_gap_without_the_coupling_eV": 1.69, "r²SCAN_gap_with_the_coupling_eV": 1.67, "valence_top_at": "zone-boundary point k = (0, 1, 0)", "conduction_bottom_at": "Γ", "valence_spin_splitting_meV": 0, "valence_spin_splitting_coefficient_α_eV_Å": 0, "conduction_spin_splitting_meV": 0, "conduction_spin_splitting_coefficient_α_eV_Å": 0}, "ground_state": {"method": "r²SCAN+rVV10", "program": "dft", "energy_above_hull_meV_per_atom": 29, "magnetic_order": "none"}, "notes_on_the_results": {"notes": ["Without the coupling, neither edge is a threefold level that lies clear of the other bands, so no split-off energy is given.", "The remaining notes are on the crystal's structure and ground state.", "Another structure of this formula, a measured one (COD 7221372) in space group P6_3/mmc, lies 18 meV per atom below the crystal."]}, "run_times": {"this_property": ["r²SCAN single point, 2 runs (6 atoms): 9 s (216 k-points) and 13 s (75 k-points) on 4 vCPUs (Intel Xeon).", "r²SCAN single point with band energies, 2 runs (6 atoms, 75 k-points): 7 s (bands at 8 k-points) and 12 s (bands at 63 k-points) on 4 vCPUs (Intel Xeon).", "r²SCAN+SOC single point with band energies (6 atoms, 75 k-points, with a search for the band edges over many further k-points): 6 s on 16 vCPUs (Intel Xeon).", "Together these used 4.3 vCPU-minutes."]}}